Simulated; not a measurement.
{"material": "amorphous Ge₅Se₉₅", "family": "infrared chalcogenide glasses", "design": {"base": "Se", "second": "Ge", "second_percent": 5, "third": null, "third_percent": 0, "fourth": null, "fourth_percent": 0}, "nominal_atomic_percent": {"Ge": 5.0, "Se": 95.0}, "method": "One cell of this glass, which learned potentials quenched from the melt and DFT then relaxed. One cell's values scatter about the glass's. The melts were cooled under a load, which was chosen to bring six trial glasses near their measured densities. So fast a quench leaves more disorder than a real glass has, and the composition may really crystallise or unmix. VASP then calculated the cells in r²SCAN+rVV10 at one k-point, without spin. A cell counts as relaxed if no force is over 0.15 eV/Å. A learned potential proposes how the ions follow a strain or a field, and directions in which it slides are pinned. That can leave one cell's modulus a fifth too high. The moduli are Voigt's averages, an upper bound. Neighbours are counted within 0.4 Å of the sum of their covalent radii but not across four-membered rings, and their means are over the atoms. The mean bond length averages each kind of bond's median. The formation energy is from the elements' crystals and molecules, whose runs had their own cutoff and k-meshes, with no correction. The electrons' responses are plain r²SCAN's. The spectrum is of independent electrons on a finer mesh, with the empty bands raised by HSE06's shift. Tauc's line is fitted where α is 100,000 to 400,000 per cm. The index is at 1550 nm, from that spectrum alone. The index leaves out the defects' absorption, below the Tauc gap or under 0.25 eV in r²SCAN. A nearly gapless cell's index can be a fifth from the others'.", "check_against_measurements": {"summary": "Against measurements on chalcogenide films and glasses, this method's mean error, and its root-mean-square error in a change, were: density 3% low and 4% (32 cases, and 1 with no value); Young's modulus 14% low and 20% (32 cases); index 7% high and 11% (18 cases); dielectric constant κ 4% high and 24% (8 cases, and 2 with no value); Tauc gap 22% low and 29% (27 cases). Over amorphous materials of all sorts, they were 1% high and 2% for 50 bond lengths, and 1% high and 13% for 53 coordination numbers. Between like materials the Tauc gap did no better than predicting no change. There were too few cases to judge dielectric constant κ. No formation energy or thermal conductivity was compared.", "properties": {"density": {"bar": "met", "least_change_taken_as_resolved": "10%"}, "Young's modulus": {"bar": "missed, with an error in a change of 20%, against a bar of 13% and 44% for predicting no change", "least_change_taken_as_resolved": "22%"}, "refractive index": {"bar": "missed, with an error in a change of 11%, against a bar of 3.5% and 22% for predicting no change", "least_change_taken_as_resolved": "13%"}, "mean bond length": {"bar": "missed, with an error in a change of 2.7% among films, against a bar of 2% and 22% for predicting no change", "least_change_taken_as_resolved": "4%"}, "mean coordination number": {"bar": "missed, with an error in a change of 13% (15% among films), against a bar of 10% and 69% for predicting no change", "least_change_taken_as_resolved": "17%"}}, "failed": {"Tauc gap, between like materials": "an error in a change of 29%, against a bar of 9% and 24% for predicting no change"}}, "atoms_in_the_cell": {"Ge": 5, "Se": 95}, "density_g_per_cm3": 4.164, "youngs_modulus_gpa": 11.576, "mean_coordination": 2.1, "mean_bond_length_angstrom": 2.359, "formation_energy_ev_per_atom": 0.044, "static_dielectric_constant": 7.593, "refractive_index": 2.553, "tauc_gap_ev": 1.585, "bulk_modulus_gpa": 9.419, "shear_modulus_gpa": 4.469, "electronic_dielectric_constant": 6.488, "hse06_gap_between_levels_at_gamma_ev": 1.985, "failures": [], "structure_from_the_learned_potential": {"cubic_cell_side_angstrom": 14.659, "positions_angstrom": {"Ge": [[1.198, 8.592, 2.062], [3.325, 7.626, 0.09], [9.043, 7.959, 4.404], [3.367, 9.937, 9.57], [0.872, 14.36, 3.092]], "Se": [[9.881, 5.497, 11.011], [4.16, 13.903, 1.962], [9.312, 10.509, 1.694], [9.151, 5.567, 13.222], [1.764, 6.015, 5.474], [5.466, 8.675, 0.456], [7.166, 13.77, 13.973], [7.248, 10.74, 7.002], [13.317, 11.566, 8.008], [8.183, 3.913, 6.262], [12.879, 2.428, 11.929], [0.2, 9.02, 11.167], [12.012, 13.054, 3.478], [10.115, 12.939, 7.003], [4.452, 6.444, 9.866], [11.304, 10.654, 0.493], [6.66, 8.195, 4.235], [3.47, 5.708, 13.34], [14.027, 11.132, 11.53], [8.263, 6.665, 1.369], [6.489, 11.737, 9.062], [11.911, 6.927, 5.892], [3.359, 10.568, 11.871], [13.945, 1.891, 8.228], [2.74, 6.809, 2.253], [2.279, 3.771, 5.45], [5.357, 6.086, 12.013], [8.572, 2.125, 3.647], [1.427, 9.01, 14.394], [14.272, 3.531, 13.5], [4.868, 1.991, 8.831], [9.758, 7.584, 6.639], [1.773, 10.599, 3.243], [9.754, 6.098, 3.051], [13.496, 8.197, 7.003], [14.1, 0.576, 11.286], [8.579, 8.873, 11.652], [2.724, 1.49, 11.893], [3.791, 9.974, 4.209], [10.887, 1.984, 3.534], [6.275, 0.587, 12.355], [11.083, 11.495, 8.654], [7.431, 3.958, 13.347], [8.454, 7.137, 10.066], [14.261, 1.493, 3.992], [11.55, 8.705, 13.85], [14.002, 12.663, 2.31], [13.647, 5.535, 9.174], [0.819, 5.694, 10.725], [0.961, 12.412, 12.899], [5.297, 8.533, 9.239], [7.033, 4.929, 8.042], [8.569, 14.282, 10.299], [0.704, 13.792, 6.412], [8.353, 11.897, 10.483], [10.625, 1.872, 8.342], [10.43, 3.735, 6.935], [7.917, 0.749, 5.439], [3.338, 3.353, 3.395], [6.454, 12.087, 5.243], [8.139, 13.329, 4.259], [10.627, 14.557, 13.49], [5.618, 1.069, 2.226], [1.275, 8.915, 9.057], [4.511, 1.868, 13.334], [13.893, 2.467, 1.889], [13.546, 10.359, 6.019], [14.257, 5.729, 12.697], [2.989, 9.181, 6.303], [3.668, 6.99, 6.595], [3.095, 2.946, 10.048], [3.531, 11.871, 8.166], [6.308, 5.423, 1.762], [2.139, 0.07, 1.098], [14.345, 4.112, 7.488], [11.144, 0.127, 2.118], [6.766, 3.141, 9.539], [3.065, 13.469, 9.868], [6.566, 11.57, 13.552], [2.411, 13.733, 4.793], [4.522, 12.607, 11.525], [10.71, 14.494, 11.144], [9.993, 10.083, 3.915], [13.546, 6.056, 1.358], [8.386, 2.589, 0.37], [4.93, 10.935, 0.576], [13.739, 7.825, 2.851], [5.2, 2.063, 4.277], [0.578, 4.424, 1.846], [10.509, 2.143, 14.149], [11.551, 0.092, 7.02], [1.392, 0.888, 7.89], [13.96, 13.932, 13.35], [10.859, 9.433, 11.732], [6.014, 5.983, 4.075]]}}, "structure_relaxed_by_dft": {"cubic_cell_side_angstrom": 14.638, "positions_angstrom": {"Ge": [[1.412, 8.742, 2.17], [3.387, 7.82, 14.618], [8.99, 8.025, 4.213], [3.295, 10.027, 9.615], [1.003, 14.464, 2.82]], "Se": [[9.933, 5.332, 10.665], [4.281, 13.909, 1.898], [9.325, 10.709, 1.647], [9.667, 5.253, 12.928], [1.849, 5.95, 5.192], [5.591, 8.748, 14.395], [7.133, 13.958, 13.996], [6.951, 10.869, 7.179], [13.171, 11.392, 8.032], [8.228, 3.857, 6.311], [12.642, 2.355, 11.672], [0.104, 9.125, 11.326], [12.515, 12.743, 3.715], [9.97, 12.845, 7.061], [4.314, 6.487, 9.841], [11.386, 10.602, 0.536], [6.604, 8.166, 4.092], [3.373, 5.83, 13.294], [13.832, 11.206, 11.713], [8.088, 6.727, 1.19], [6.372, 11.946, 9.286], [11.764, 6.773, 5.794], [3.381, 10.623, 11.914], [13.873, 1.942, 7.873], [3.123, 7.105, 2.235], [2.315, 3.687, 5.131], [5.283, 6.119, 11.972], [8.813, 2.026, 3.7], [1.453, 9.221, 14.474], [13.881, 3.606, 13.245], [4.81, 1.959, 8.969], [9.627, 7.551, 6.458], [1.887, 10.759, 3.385], [9.873, 6.39, 2.693], [13.356, 8.029, 6.937], [14.261, 0.895, 10.879], [8.477, 8.542, 11.85], [2.616, 1.754, 11.986], [3.63, 10.013, 4.725], [11.09, 1.655, 3.874], [6.19, 0.728, 12.323], [10.929, 11.342, 8.645], [7.942, 3.586, 13.075], [8.344, 7.084, 10.054], [14.303, 1.584, 3.734], [11.459, 8.603, 13.941], [14.163, 12.765, 2.001], [13.643, 5.458, 8.896], [0.707, 5.737, 10.576], [0.815, 12.529, 12.989], [5.127, 8.532, 9.046], [6.915, 4.91, 7.97], [9.008, 14.096, 10.669], [0.717, 13.654, 6.148], [8.263, 11.812, 10.66], [10.34, 1.7, 8.601], [10.371, 3.62, 7.244], [7.84, 0.773, 5.448], [3.435, 3.344, 3.107], [6.107, 12.231, 5.45], [7.897, 13.241, 4.386], [10.631, 13.976, 14.135], [5.807, 1.059, 2.082], [1.128, 9.155, 9.174], [4.544, 2.178, 13.231], [13.867, 2.679, 1.709], [13.399, 10.226, 6.011], [13.904, 5.786, 12.385], [2.361, 8.946, 6.449], [3.474, 6.928, 6.678], [2.982, 3.018, 9.998], [3.467, 12.012, 8.261], [6.441, 5.226, 1.822], [2.338, 0.125, 0.859], [14.502, 4.154, 7.195], [10.852, 14.098, 2.899], [6.677, 3.227, 9.59], [2.844, 13.525, 9.983], [6.566, 11.733, 13.634], [2.492, 13.869, 4.582], [4.356, 12.77, 11.645], [11.001, 13.781, 11.795], [9.833, 10.228, 3.898], [13.807, 6.276, 1.236], [8.641, 2.51, 0.385], [5.197, 10.803, 0.83], [13.988, 7.831, 2.975], [5.322, 2.147, 4.08], [0.722, 4.534, 1.542], [10.768, 1.627, 14.595], [11.401, 0.03, 7.273], [1.204, 0.661, 7.751], [14.101, 14.367, 13.055], [10.723, 9.312, 11.842], [6.148, 5.9, 4.14]]}}, "run_times": ["melt and quench on a learned NEP in LAMMPS, and an anneal on PET-MAD-S 1.6, 6 runs (100 atoms): 659 to 1,454 s each on 4 vCPUs (AMD EPYC, Intel Xeon).", "r²SCAN+rVV10 relaxation in VASP, 6 runs (100 atoms): 532 to 2,334 s each on 16 vCPUs (AMD EPYC, Intel Xeon).", "r²SCAN response to a field in VASP, 4 runs (100 atoms): 1,470 to 2,421 s each on 16 vCPUs (AMD EPYC, Intel Xeon).", "r²SCAN+rVV10 force constants in VASP, 4 runs (100 atoms): 501 to 752 s each on 16 vCPUs (AMD EPYC).", "r²SCAN+rVV10 elastic constants in VASP, 6 runs (100 atoms): 792 to 1,431 s each on 16 vCPUs (AMD EPYC, Intel Xeon).", "HSE06 levels in VASP, 4 runs (100 atoms): 128 to 249 s each on 16 vCPUs (AMD EPYC).", "r²SCAN optical spectrum in VASP, 4 runs (100 atoms): 661 to 989 s each on 16 vCPUs (AMD EPYC)."]}